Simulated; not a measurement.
{"series": "Substitutes for C, and its vacancy, at the Lomer edge dislocation (C core) in 3C-SiC", "what_changes": "the defect", "about": "These values are gathered from the members' own records, and the series may have further members that aren't given here. A pair of members is compared in the methods that have both. The methods disagree on it if two put it in opposite orders, each by more than any stated margin, and it's otherwise too close to tell if one is within that margin. Signs are counted likewise. A percentage is null where the mean size is within the margin. Agreement between methods doesn't show that they're right.", "quantities": [{"quantity": "the binding energy at the best place found, with the Fermi level at mid-gap unless a note says otherwise, in eV (positive for attraction)", "methods_and_checks": ["Plane-wave PAW DFT, on periodic arrays of dislocations 1 to 4 nm apart. r²SCAN relaxed the structures, and the other methods are single points. This kind of calculation missed its small check against measurements. In Si, r²SCAN binds neutral O 44% and neutral B 90% more strongly than measured, and neutral Au 53% more weakly, though measurements average over sites. A weaker check of sites, mostly against images of nitride alloys, passed with 9 of 10: in eight cases in GaN, AlN and diamond (four from one experiment) r²SCAN puts the solute on the observed side of the core, as its size alone would, and in GaN it picks the dislocation that gathers more Al, but not the one that gathers more Mg. Binding energies in other hosts, and the charge levels, are unchecked."], "members": [{"member": "vacancy", "note": "Its charge is +2 at the core and +2 in the perfect crystal. Its record lists doubts.", "r²SCAN": 1.4, "HSE06": 1.46, "dielectric-dependent r²SCAN hybrid": 1.41}, {"member": "B", "note": "Its charge is 0 at the core and −1 in the perfect crystal. Its record lists doubts.", "r²SCAN": 1.07, "HSE06": 1.09, "dielectric-dependent r²SCAN hybrid": 1.08}, {"member": "N", "note": "Its charge is +1 at the core and +1 in the perfect crystal. Its record lists doubts.", "r²SCAN": 0.95, "HSE06": 0.98, "dielectric-dependent r²SCAN hybrid": 0.98}, {"member": "O", "note": "Its charge is +2 at the core and +2 in the perfect crystal. Its record lists doubts.", "r²SCAN": 1.17, "HSE06": 1.22, "dielectric-dependent r²SCAN hybrid": 1.21}, {"member": "F", "note": "Its charge is +1 at the core and +2 in the perfect crystal. Its record lists other doubts.", "r²SCAN": 2.42, "HSE06": 2.26, "dielectric-dependent r²SCAN hybrid": 2.41}, {"member": "Si", "note": "Its record lists doubts.", "r²SCAN": 2.19, "HSE06": 2.17, "dielectric-dependent r²SCAN hybrid": 2.23}, {"member": "P", "note": "Its charge is +1 at the core and +1 in the perfect crystal. Its record lists doubts.", "r²SCAN": 1.39, "HSE06": 1.41, "dielectric-dependent r²SCAN hybrid": 1.42}, {"member": "S", "note": "Its charge is +2 at the core and +2 in the perfect crystal. Its record lists doubts.", "r²SCAN": 1.03, "HSE06": 1.06, "dielectric-dependent r²SCAN hybrid": 1.05}, {"member": "Cl", "note": "Its charge is +3 at the core and +3 in the perfect crystal. Its record lists doubts.", "r²SCAN": 1.25, "HSE06": 1.3, "dielectric-dependent r²SCAN hybrid": 1.27}], "agreement": {"margin": 0.03, "all methods": {"on_each_member's_sign": {"agree": 9, "disagree": 0}, "on_each_pair's_order": {"agree": 34, "disagree": 0, "too_close_to_tell": 2}}, "HSE06 against r²SCAN": {"on_each_member's_sign": {"agree": 9, "disagree": 0}, "on_each_pair's_order": {"agree": 34, "disagree": 0, "too_close_to_tell": 2}, "mean_difference": 0.00889, "mean_absolute_difference_as_percent_of_the_mean_size": 3.4, "mean_absolute_difference_in_changes_between_members_as_percent_of_their_mean_size": 11.3}, "dielectric-dependent r²SCAN hybrid against r²SCAN": {"on_each_member's_sign": {"agree": 9, "disagree": 0}, "on_each_pair's_order": {"agree": 34, "disagree": 0, "too_close_to_tell": 2}, "mean_difference": 0.0211, "mean_absolute_difference_as_percent_of_the_mean_size": 1.6, "mean_absolute_difference_in_changes_between_members_as_percent_of_their_mean_size": 3.3}}}]}